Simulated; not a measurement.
{"formula": "La3Cu2In7", "space_group": "Cmmm", "property": "orbital make-up of the electronic states", "method": {"name": "r²SCAN, with Löwdin's projections of the states", "program": "our DFT code", "known_error": "In our tests on 61 crystals, our DFT code and VASP agreed within 0.05 eV on a centre and 1 point on a share nine times in ten, but another choice of orbitals often changes a share by 10 to 60% of itself, and typically moves a centre by 0.1 eV, or by 0.3 for an early metal's d and 0.7 for a metal's p."}, "notes": ["Our DFT code projects the states on free atoms' orbitals, made orthogonal by Löwdin's method, and our own script averages over energy, so counts and shares are approximate.", "A shell's centre is the mean energy of the middle 80% of its filled states, over all its element's atoms, and its marks are the means around their 10% and 90% points. Its count includes its share of the bonds, so a formally empty shell has one too.", "Energies are from the Fermi level, and states are counted down to −12 eV, or −17 for La 5d, In 5s and In 5p. A shell may have gaps between its marks, so its centre is a mean and needn't be a level. Weight in a distant band can pull a mark far out, and the centre too.", "Densities of states are of both spins, and are converged to about 5%, except beside narrow peaks and in dips. Those at the Fermi level are averaged over about 0.1 eV, so beside a steep edge they take in its tail.", "The rest of the states lies in shells that aren't named, such as most elements' outer s, or in no orbital, as between the atoms. Most metals' empty p shells aren't projected on, so their neighbours' counts and shares take in part of that weight.", "The d shell of La is wide enough to take in part of the neighbours' states, so its weight in the filled states and at the Fermi level can be too high.", "The f shell of La is empty in the free atom, so its count is mixed in from other states, and its weight in the filled states and at the Fermi level depends much on the projection.", "These states are calculated without spin–orbit coupling, which would split In 5p."], "values": {"filled_shells": {"La 5d": {"electrons_per_atom": 2.2, "centre_eV": -1.84, "lower_mark_eV": -5.8, "upper_mark_eV": -0.2}, "La 4f": {"electrons_per_atom": 0.1, "centre_eV": -1.29, "lower_mark_eV": -4.0, "upper_mark_eV": -0.2}, "Cu 3d": {"electrons_per_atom": 9.7, "centre_eV": -3.19, "lower_mark_eV": -3.7, "upper_mark_eV": -2.6}, "In 5s": {"electrons_per_atom": 1.1, "centre_eV": -5.41, "lower_mark_eV": -7.7, "upper_mark_eV": -2.1}, "In 5p": {"electrons_per_atom": 2.1, "centre_eV": -2.27, "lower_mark_eV": -6.2, "upper_mark_eV": -0.4}}, "states_at_the_fermi_level_per_eV_per_atom": 0.54, "mean_states_per_eV_per_atom_in_ranges_from_the_fermi_level": {"−1.5 to 0 eV": 0.67, "−0.3 to 0 eV": 0.58, "0 to 0.3 eV": 0.52, "0 to 1.5 eV": 0.45}, "shares_at_the_fermi_level_percent": {"La 5d": 44, "In 5p": 39, "In 5s": 5, "Cu 3d": 4, "La 4f": 4, "the rest": 4}, "states_at_the_fermi_level_per_eV_per_atom_of_its_element": {"La 5d": 0.95, "La 4f": 0.08, "Cu 3d": 0.13, "In 5s": 0.046, "In 5p": 0.36}}, "structure": {"cell": {"a": 4.631, "b": 28.56, "c": 4.601}, "sites": [["La", "2a", 0, 0, 0], ["La", "4j", 0, 0.3168, 0.5], ["Cu", "4i", 0, 0.1322, 0], ["In", "2c", 0.5, 0, 0.5], ["In", "4i", 0, 0.2218, 0], ["In", "4i", 0, 0.4129, 0], ["In", "4j", 0, 0.0869, 0.5]], "relaxed_in": "r²SCAN", "starting_structure": "a calculated one from the Alexandria database"}, "ground_state": {"method": "r²SCAN", "program": "our DFT code", "energy_above_hull_meV_per_atom": 28, "magnetic_order": "none"}, "notes_on_the_results": {"notes": ["Within 1.5 eV of the Fermi level the density of states, per eV and atom and averaged over about 0.1 eV, is highest (0.93) at the upper end of that range. Within 1.5 eV of the Fermi level it is lowest (0.30) at +1.15 eV.", "The remaining notes are on the crystal's structure and ground state.", "The crystal's relaxation began in space group P2/m with 12 atoms in the primitive cell, and ended within 0.03 Å of the higher symmetry of space group Cmmm."]}, "run_times": {"this_property": ["Our DFT code, r²SCAN single point with density of states (12 atoms, 192 k-points, 980-point k-mesh for the density of states): 57 s on 16 vCPUs (Intel Xeon)."]}}